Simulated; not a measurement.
{"material": "amorphous SiO₂/largely crystalline HfO₂ with an oxide layer of 50% V and 50% Y, at 3.6×10¹⁴ cations/cm²", "family": "thinner and thicker dipole layers between amorphous silica and largely crystalline hafnia", "design": {"dopant": "V", "codopant": "Y", "share": 50, "cations": 4}, "added_cations_1e14_per_cm2": {"V": 1.81, "Y": 1.81}, "method": "Learned potentials made this structure. NEP89 quenched the two films, and PET-MAD relaxed them, and then, with every mass set to 25 u, melted the middle of the stack at 5000 K, held it at 3200 K for 4.5 ps, cooled it to 1400 K in 9 ps and then to 100 K, and relaxed it. r²SCAN at 500 eV (PAW, Γ point, dipole correction) then relaxed it for up to 12 steps, towards 0.12 eV/Å. Atoms tagged 0 stayed where the potentials put them, and those tagged 2 moved as one body. The undoped stacks' and crystalline oxides' values were calculated beforehand in the DFT code, with the same PAW files. A threshold shift is the vacuum step of a blank, which is the same stack with a layer of HfO₂, less this stack's. The blank's layer has as many cations as this one. What HSE06 adds to the blank is taken from a blank with eight. No cell was tested for whether bonds still join the silica to the hafnia.", "check_against_measurements": "At this dose the method failed its check. With La, Al and Y, mean shifts from the blank were 0.165 V off, where predicting no shift gives 0.166, though the three came out in the measured order. From the stack with no layer, which wasn't the check's zero, they were 0.05 V off. The measured values were interpolated or scaled from other doses, and the other elements and quantities are unchecked at this one. No measured shift was compared for V. Measured with Y alone, in other stacks: −0.14 V for 0.1 nm of its oxide, and −0.22 V for 0.7 nm (Zheng et al., IEEE Transactions on Electron Devices, 2022).", "limits": "There is no silicon channel, gate metal or fixed charge, and the layer was put at the interface by hand. The potentials have no explicit long-range electrostatics. PET-MAD's energies favour large dipoles more than r²SCAN's do, so it probably exaggerates differences between layers. The slab's free faces can set its gap. The melt's height is fixed by an assumed volume for each oxide, which the added thickness mostly repeats.", "note": "This is one small glass. Its step scatters from glass to glass by 0.6 to 1.2 V, depending on the layer, so only the mean of many is a prediction. A state's shares are as the DFT code divides it among the atoms, and another division would give other shares.", "zero_of_the_shifts": "The blank only adds HfO₂ to HfO₂, which should shift nothing, yet its vacuum step lies 0.21 ± 0.05 V from that of the stack with no layer, for an unknown cause. So the zero of these shifts is unsure by about that much, and those from the blank were mostly more negative than the measured ones. This layer's mean shift is negative from the blank and positive from the stack with no layer, so the calculation doesn't show which way it moves a threshold.", "threshold_shift_of_all_cells_V": {"mean": -0.202, "standard_error": 0.075, "cells": 128, "mean_from_the_stack_with_no_layer": 0.011}, "r2SCAN": {"vacuum_step_hafnia_less_silica_eV": -1.318, "slab_gap_eV": 2.871, "highest_filled_state_shares": {"O": 0.95, "Si": 0.0, "Hf": 0.05, "Y": 0.0, "V": 0.0}, "lowest_empty_state_shares": {"O": 0.29, "Si": 0.0, "Hf": 0.02, "Y": 0.01, "V": 0.68}, "threshold_shift_V": 0.146, "largest_force_left_eV_per_angstrom": 0.108, "dopants": {"V": {"effective_coordination_number": 3.81, "oxygen_bond_angstrom": 1.71, "share_of_its_oxygens_on_Si": 0.12, "share_of_its_oxygens_on_Hf": 0.62}, "Y": {"effective_coordination_number": 4.8, "oxygen_bond_angstrom": 2.256, "share_of_its_oxygens_on_Si": 0.6, "share_of_its_oxygens_on_Hf": 0.2}}, "Si_O_Si_bridges": 40, "oxygens_on_one_Si": 16, "O_O_bonds": 0}, "structure_from_the_learned_potentials": {"cell_angstrom": [10.5, 10.5, 28.0], "elements": "O Si O Si O O O Si O O Si Si O O Si Si O Si O Si O O O O O O Si O O Si Si O Si O O O O O O O O O Si O Si Si Si Si O O O O O O O O Si Si O O O O Si Si O O Si O O O O Si O O Hf O Hf O O O O O O O Hf Hf O Hf O O O O O O O O O O O Hf O Hf O O O Hf Hf O Hf O Hf O O O O Hf O O O O O Hf Hf Hf O Hf O Hf O O O O O Hf Hf O Hf Hf Hf O Hf O Hf O O O O Y O V O Y O O V O", "tags": "100110101110011100010110001110011100100000011001011110001000101100111110121121111111111222122111222222212111222122212121222111112221211222211122111111111111", "positions_angstrom": [[6.117, 1.005, 11.925], [8.084, 5.656, 6.562], [2.458, 1.23, 7.758], [10.108, 3.499, 14.057], [4.06, 6.174, 9.937], [4.621, 7.228, 5.467], [2.598, 3.142, 9.769], [8.967, 0.831, 7.146], [3.707, 6.836, 12.592], [5.954, 8.207, 10.566], [3.082, 3.302, 11.299], [7.81, 8.662, 6.764], [7.625, 8.585, 8.397], [8.776, 7.711, 10.522], [3.05, 6.273, 11.227], [6.579, 9.196, 9.498], [8.011, 5.58, 8.19], [2.859, 3.557, 5.729], [8.404, 7.239, 6.235], [8.62, 9.22, 11.149], [5.014, 1.647, 7.205], [10.337, 1.974, 13.488], [9.619, 4.335, 12.727], [6.356, 9.006, 6.132], [0.539, 3.223, 7.927], [4.599, 8.04, 7.93], [6.058, 2.454, 11.22], [8.49, 5.274, 10.632], [7.597, 9.817, 16.064], [5.016, 5.669, 5.881], [3.93, 6.607, 8.357], [7.689, 10.154, 10.229], [1.239, 7.388, 9.184], [2.568, 4.793, 11.775], [9.648, 1.973, 6.198], [4.716, 5.544, 7.459], [1.236, 0.957, 10.241], [10.43, 6.488, 8.914], [6.643, 5.344, 5.797], [5.637, 10.237, 8.72], [2.336, 6.854, 8.114], [2.965, 3.714, 7.341], [6.07, 1.26, 8.352], [7.283, 3.33, 11.8], [5.052, 8.667, 18.093], [10.417, 3.417, 6.408], [4.815, 8.59, 6.401], [7.175, 0.859, 15.848], [9.85, 0.458, 8.441], [10.085, 9.943, 11.057], [7.159, 1.076, 14.246], [2.455, 2.231, 12.305], [1.781, 7.13, 10.695], [3.967, 4.629, 5.134], [7.546, 1.38, 7.705], [0.984, 8.976, 9.006], [6.675, 0.025, 13.098], [3.644, 0.997, 6.616], [3.87, 9.921, 6.186], [9.304, 4.615, 6.177], [4.687, 3.278, 11.506], [1.226, 3.705, 5.426], [8.873, 6.335, 9.483], [8.183, 4.643, 12.083], [8.76, 9.914, 6.359], [3.258, 1.998, 5.37], [0.32, 10.344, 9.561], [2.349, 7.891, 15.336], [6.068, 2.251, 9.617], [7.941, 9.441, 12.625], [1.008, 4.103, 14.661], [2.073, 2.758, 8.293], [5.535, 4.181, 15.239], [3.264, 9.042, 21.044], [8.755, 3.746, 17.096], [8.237, 1.661, 16.808], [1.511, 7.928, 21.33], [1.641, 5.093, 19.024], [2.377, 10.405, 17.622], [3.239, 2.559, 17.214], [1.745, 9.799, 13.039], [5.674, 6.745, 14.818], [5.819, 1.398, 16.64], [2.984, 5.175, 16.741], [3.358, 1.148, 18.702], [3.257, 6.349, 18.63], [10.486, 2.509, 17.225], [10.262, 0.015, 22.432], [8.511, 4.112, 22.858], [5.01, 4.112, 22.866], [3.673, 8.055, 17.429], [8.513, 1.306, 22.807], [1.514, 9.366, 22.856], [4.984, 7.588, 19.35], [6.496, 8.052, 17.574], [7.287, 5.628, 13.114], [10.261, 9.042, 21.043], [8.51, 9.364, 22.858], [5.011, 6.555, 22.809], [3.263, 5.262, 22.434], [10.259, 1.265, 20.848], [3.264, 0.011, 22.435], [1.508, 6.556, 22.801], [8.583, 2.508, 19.221], [1.508, 1.308, 22.805], [10.093, 1.212, 18.706], [10.274, 6.287, 18.692], [10.447, 4.993, 17.134], [6.762, 0.013, 22.435], [3.264, 3.792, 21.044], [8.51, 2.677, 21.332], [8.484, 7.642, 19.201], [6.758, 3.793, 21.045], [3.263, 1.265, 20.852], [5.012, 9.363, 22.862], [1.547, 3.773, 17.499], [6.756, 6.516, 20.853], [5.028, 10.214, 18.573], [6.759, 9.044, 21.042], [1.534, 2.225, 19.185], [10.261, 6.514, 20.848], [8.51, 7.928, 21.332], [6.76, 5.261, 22.436], [1.003, 0.941, 12.276], [5.024, 5.271, 18.394], [8.579, 8.982, 17.57], [8.17, 10.478, 18.852], [1.45, 8.77, 17.135], [1.514, 4.114, 22.858], [3.263, 6.516, 20.851], [5.015, 1.306, 22.811], [8.851, 3.73, 15.083], [8.513, 6.553, 22.802], [4.946, 3.642, 17.117], [6.871, 6.252, 18.682], [10.263, 3.79, 21.043], [5.012, 7.925, 21.333], [1.513, 2.676, 21.331], [10.262, 5.262, 22.431], [1.552, 7.681, 18.988], [6.83, 1.514, 18.592], [8.545, 5.168, 18.788], [5.011, 2.675, 21.335], [6.76, 1.267, 20.851], [5.554, 9.485, 13.517], [10.115, 7.599, 17.192], [4.992, 2.402, 19.15], [2.334, 5.76, 14.428], [0.729, 7.085, 13.554], [6.658, 5.457, 14.923], [10.392, 9.962, 17.869], [5.774, 7.612, 12.633], [6.81, 3.519, 17.773], [0.263, 9.312, 15.316], [1.226, 8.568, 14.181], [7.454, 5.671, 16.444]]}, "structure_after_r2SCAN": {"cell_angstrom": [10.5, 10.5, 28.0], "elements": "O Si O Si O O O Si O O Si Si O O Si Si O Si O Si O O O O O O Si O O Si Si O Si O O O O O O O O O Si O Si Si Si Si O O O O O O O O Si Si O O O O Si Si O O Si O O O O Si O O Hf O Hf O O O O O O O Hf Hf O Hf O O O O O O O O O O O Hf O Hf O O O Hf Hf O Hf O Hf O O O O Hf O O O O O Hf Hf Hf O Hf O Hf O O O O O Hf Hf O Hf Hf Hf O Hf O Hf O O O O Y O V O Y O O V O", "tags": "100110101110011100010110001110011100100000011001011110001000101100111110121121111111111222122111222222212111222122212121222111112221211222211122111111111111", "positions_angstrom": [[6.042, 0.91, 11.855], [8.084, 5.656, 6.562], [2.458, 1.23, 7.758], [10.269, 3.173, 13.92], [4.075, 6.107, 9.908], [4.621, 7.228, 5.467], [2.628, 3.098, 9.768], [8.967, 0.831, 7.146], [3.788, 6.752, 12.533], [5.924, 8.178, 10.536], [3.146, 3.231, 11.288], [7.81, 8.662, 6.764], [7.625, 8.585, 8.397], [8.708, 7.588, 10.504], [3.078, 6.214, 11.194], [6.562, 9.177, 9.487], [8.011, 5.58, 8.19], [2.859, 3.557, 5.729], [8.404, 7.239, 6.235], [8.612, 9.106, 11.103], [5.014, 1.647, 7.205], [10.467, 1.628, 13.423], [9.834, 3.996, 12.56], [6.356, 9.006, 6.132], [0.539, 3.223, 7.927], [4.599, 8.04, 7.93], [6.086, 2.385, 11.202], [8.673, 5.098, 10.57], [7.802, 9.425, 15.738], [5.016, 5.669, 5.881], [3.93, 6.607, 8.357], [7.703, 10.103, 10.228], [1.242, 7.383, 9.182], [2.618, 4.721, 11.779], [9.648, 1.973, 6.198], [4.716, 5.544, 7.459], [1.235, 0.909, 10.226], [10.43, 6.488, 8.914], [6.643, 5.344, 5.797], [5.637, 10.237, 8.72], [2.336, 6.854, 8.114], [2.965, 3.714, 7.341], [6.07, 1.26, 8.352], [7.401, 3.151, 11.73], [5.261, 8.234, 17.81], [10.417, 3.417, 6.408], [4.815, 8.59, 6.401], [7.382, 0.472, 15.619], [9.85, 0.458, 8.441], [10.08, 9.831, 11.036], [7.311, 0.876, 14.062], [2.572, 2.109, 12.272], [1.807, 7.076, 10.676], [3.967, 4.629, 5.134], [7.546, 1.38, 7.705], [0.984, 8.976, 9.006], [6.639, -0.11, 12.971], [3.644, 0.997, 6.616], [3.87, 9.921, 6.186], [9.304, 4.615, 6.177], [4.754, 3.267, 11.518], [1.226, 3.705, 5.426], [8.902, 6.248, 9.475], [8.388, 4.407, 11.99], [8.76, 9.914, 6.359], [3.258, 1.998, 5.37], [0.29, 10.317, 9.558], [2.538, 7.579, 15.08], [6.049, 2.253, 9.6], [7.852, 9.229, 12.543], [1.174, 3.734, 14.553], [2.073, 2.758, 8.293], [5.779, 3.822, 14.976], [3.494, 8.552, 20.746], [8.961, 3.316, 16.895], [8.455, 1.233, 16.582], [1.741, 7.438, 21.031], [1.872, 4.638, 18.706], [2.581, 10.01, 17.3], [3.456, 2.165, 16.922], [1.936, 9.495, 12.814], [5.824, 6.43, 14.661], [6.017, 0.98, 16.419], [3.146, 4.836, 16.416], [3.567, 0.729, 18.396], [3.474, 5.893, 18.321], [10.704, 2.082, 16.921], [10.492, -0.475, 22.134], [8.741, 3.623, 22.56], [5.24, 3.622, 22.567], [3.875, 7.629, 17.16], [8.743, 0.817, 22.509], [1.744, 8.877, 22.558], [5.215, 7.122, 19.043], [6.713, 7.659, 17.288], [7.558, 5.407, 13.034], [10.491, 8.552, 20.745], [8.74, 8.874, 22.56], [5.241, 6.065, 22.51], [3.493, 4.772, 22.136], [10.489, 0.775, 20.549], [3.494, -0.478, 22.137], [1.738, 6.066, 22.503], [8.822, 2.048, 18.939], [1.738, 0.818, 22.506], [10.338, 0.78, 18.402], [10.48, 5.866, 18.403], [10.617, 4.572, 16.883], [6.992, -0.477, 22.136], [3.494, 3.303, 20.745], [8.74, 2.187, 21.034], [8.709, 7.196, 18.885], [6.988, 3.304, 20.746], [3.493, 0.776, 20.554], [5.242, 8.873, 22.563], [1.75, 3.37, 17.137], [6.986, 6.026, 20.554], [5.218, 9.767, 18.318], [6.989, 8.554, 20.744], [1.748, 1.768, 18.885], [10.491, 6.025, 20.55], [8.74, 7.438, 21.034], [6.99, 4.772, 22.138], [1.205, 0.722, 12.223], [5.225, 4.815, 18.088], [8.787, 8.55, 17.251], [8.37, 10.017, 18.539], [1.663, 8.354, 16.881], [1.744, 3.624, 22.56], [3.493, 6.026, 20.552], [5.245, 0.816, 22.512], [8.985, 3.402, 14.89], [8.743, 6.064, 22.504], [5.202, 3.178, 16.825], [7.079, 5.813, 18.382], [10.493, 3.301, 20.745], [5.242, 7.436, 21.035], [1.743, 2.187, 21.032], [10.492, 4.772, 22.133], [1.765, 7.234, 18.704], [7.049, 1.056, 18.352], [8.752, 4.728, 18.557], [5.241, 2.185, 21.037], [6.99, 0.778, 20.552], [5.505, 9.392, 13.457], [10.344, 7.169, 16.88], [5.207, 1.954, 18.87], [2.478, 5.442, 14.236], [0.861, 6.762, 13.361], [6.847, 5.158, 14.747], [10.604, 9.508, 17.624], [5.858, 7.524, 12.602], [7.026, 3.089, 17.534], [0.422, 8.979, 15.065], [1.397, 8.252, 13.938], [7.648, 5.337, 16.264]]}, "run_times": ["melt and quench of 2 cells with the learned potential PET-MAD, 64 runs (156 atoms): 1,928 to 7,287 s each on 4 vCPUs (AMD EPYC, Intel Xeon).", "r²SCAN relaxation, 128 runs (156 atoms): 80 to 894 s each on 16 vCPUs (AMD EPYC, Intel Xeon).", "HSE06 single point, 4 runs (156 atoms): 507 to 569 s each on 16 vCPUs (AMD EPYC)."]}